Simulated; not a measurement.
{"formula": "Fe3Ni3Si2", "space_group": "Pmmm", "property": "electric field gradients and quadrupole couplings", "method": {"name": "r²SCAN", "program": "our DFT code", "known_error": "In our tests on 74 crystals, none a known magnet or with a U, 83 quadrupole couplings lay typically 10% from the measured ones, but small ones can be far off, and in four salts with nearly degenerate d orbitals Fe's Mössbauer splittings were mostly 1.6 to 3 times too large."}, "notes": ["The gradients are for atoms at rest. Vzz is the tensor's principal value of largest size. A coupling is the size of eQVzz/h, for the isotope's tabulated quadrupole moment Q (Stone, IAEA, INDC(NDS)-0833, 2021). A site's number counts its element's sites in the structure's order.", "The gradients are those of the magnetic state, whose order, uneven filling of the orbitals or slight distortion can give a site a gradient or an asymmetry that the structure's symmetry forbids. Where it makes a site's atoms differ, the largest is given. An NQR line leaves out the hyperfine field of that order, which would split it.", "The remaining notes are on the crystal's structure and ground state.", "r²SCAN puts the magnetic metals Cr, Fe and Co too low in energy beside many of their compounds, so one that has been made can seem unstable, most of all where that element is among its competing phases.", "r²SCAN can give a metal moments that are too large, or that the real one lacks, and can choose the wrong order."], "caution": "Some of these results are doubtful; see the notes after them.", "structure": {"cell": {"a": 3.436, "b": 3.648, "c": 7.02}, "sites": [["Fe", "1a", 0, 0, 0], ["Fe", "2s", 0.5, 0, 0.2488], ["Ni", "1c", 0, 0, 0.5], ["Ni", "1f", 0.5, 0.5, 0], ["Ni", "1h", 0.5, 0.5, 0.5], ["Si", "2r", 0, 0.5, 0.2568]], "relaxed_in": "r²SCAN", "starting_structure": "a calculated one from the Materials Project"}, "values": {"sites": {"Fe1": {"Vzz_1e21_V_per_m2": -4.1, "asymmetry": 0.99}, "Fe2": {"Vzz_1e21_V_per_m2": 2.59, "asymmetry": 0.57}, "Ni1": {"Vzz_1e21_V_per_m2": -3.63, "asymmetry": 0.78, "Vzz_axis": "along a", "isotope": "61Ni", "quadrupole_coupling_size_MHz": 14.2, "highest_NQR_line_MHz": 7.8}, "Ni2": {"Vzz_1e21_V_per_m2": -3.86, "asymmetry": 0.16, "Vzz_axis": "along b", "isotope": "61Ni", "quadrupole_coupling_size_MHz": 15.1, "highest_NQR_line_MHz": 7.59}, "Ni3": {"Vzz_1e21_V_per_m2": -3.8, "asymmetry": 0.07, "Vzz_axis": "along b", "isotope": "61Ni", "quadrupole_coupling_size_MHz": 14.9, "highest_NQR_line_MHz": 7.46}, "Si": {"Vzz_1e21_V_per_m2": 0.83, "asymmetry": 0.64}}}, "ground_state": {"method": "r²SCAN", "program": "our DFT code", "energy_above_hull_meV_per_atom": 73, "magnetic_order": "antiferromagnetic"}, "notes_on_the_results": {"notes": ["By Löwdin's projections, Ni1's d orbitals hold 8.87 electrons, and dxy + dx²−y² − (dxz + dyz)/2 − dz² is −0.03, with z along the axis of Vzz; Ni2's d orbitals hold 8.85 electrons, and dxy + dx²−y² − (dxz + dyz)/2 − dz² is +0.03, with z along the axis of Vzz; Ni3's d orbitals hold 8.88 electrons, and dxy + dx²−y² − (dxz + dyz)/2 − dz² is −0.04, with z along the axis of Vzz. These counts move charge from anions to cations, so they compare only between sites with like neighbours, and to about 0.03 electron. A positive imbalance makes Vzz more positive, but uneven p orbitals, which aren't counted, often outweigh it.", "The gradient at Ni1, Ni2 and Ni3 is less sure than the known error says. In our repeats of gradients over 0.3 × 10²¹ V/m² that passed our other checks, our DFT code's and VASP's sizes differed by over a quarter at 17 of 48 sites of Ni and 12 of 44 of Ir, against 4% of all others.", "At Fe1, Fe2 and Si, a coarser mesh of k-points may change the gradient by up to a quarter, or by 0.04 × 10²¹ V/m² where it is small.", "Where the asymmetry is near 1, Vzz's sign and axis say little.", "The remaining notes are on the crystal's structure and ground state.", "Another structure of this formula, one built by analogy with a form of Fe₃Co₃Si₂, in space group R3m, lies 21 meV per atom below the crystal."]}, "run_times": {"this_property": ["Our DFT code, r²SCAN single point with electric field gradients, 2 runs (16 atoms, spin-polarised): 33 s (504 k-points) and 46 s (1,092 k-points) on 16 vCPUs (AMD EPYC).", "Our DFT code, r²SCAN single point (16 atoms, 504 k-points, spin-polarised): 39 s on 16 vCPUs (AMD EPYC).", "Together these used 31 vCPU-minutes."]}}